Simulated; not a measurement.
{"formula": "ThH2I2", "space_group": "R-3m", "property": "electric field gradients and quadrupole couplings", "method": {"name": "r²SCAN+rVV10", "program": "dft", "known_error": "In our tests on 74 crystals, 83 quadrupole couplings of various elements lay typically 10% from the measured ones, and within 25% four times in five, though small ones can be far off."}, "notes": ["The gradients are for atoms at rest. Vzz is the tensor's principal value of largest size. A coupling is the size of eQVzz/h, for the isotope's tabulated quadrupole moment Q (Stone, IAEA, INDC(NDS)-0833, 2021).", "Spin–orbit coupling is left out, which can move the gradients at and beside Th and I. In our tests it moved some heavy elements' by next to nothing, and Bi's in Bi₂Se₃ by over half.", "We haven't compared a gradient at Th with measurement, so the known error doesn't cover it.", "Our tests had no ²H.", "The remaining notes are on the crystal's structure and ground state.", "The gap in r²SCAN+rVV10 is typically 20 to 30% too narrow, by our tests.", "With spin–orbit coupling a gap in r²SCAN+rVV10 is usually too narrow, so it needn't be nearer the real one than the gap without."], "structure": {"cell": {"a": 3.957, "c": 26.714}, "sites": [["Th", "3a", 0, 0, 0], ["H", "6c", 0, 0, 0.3179], ["I", "6c", 0, 0, 0.4235]], "relaxed_in": "r²SCAN+rVV10", "starting_structure": "a calculated one from the Alexandria database"}, "values": {"sites": {"Th": {"Vzz_1e21_V_per_m2": 30.0, "asymmetry": 0.0, "isotope": "229Th", "quadrupole_coupling_size_MHz": 2258, "highest_NQR_line_MHz": 677}, "H": {"Vzz_1e21_V_per_m2": -0.48, "asymmetry": 0.0, "isotope": "2H", "quadrupole_coupling_size_MHz": 0.033, "highest_NQR_line_MHz": 0.025}, "I": {"Vzz_1e21_V_per_m2": 8.11, "asymmetry": 0.0, "Vzz_axis": "along c (towards a neighbouring H)", "isotope": "127I", "quadrupole_coupling_size_MHz": 135, "highest_NQR_line_MHz": 40.5}}}, "ground_state": {"method": "r²SCAN+rVV10", "program": "dft", "energy_above_hull_meV_per_atom": 14, "magnetic_order": "none"}, "notes_on_the_results": {"notes": ["By Löwdin's projections, I's p orbital along the axis of Vzz holds 1.69 electrons, and the two across it 1.74 each on average. These counts move charge from anions to cations, so they compare only between sites with like neighbours, and to about 0.03 electron. In our tests an imbalance of under 0.2 electron followed the gradient poorly.", "The remaining notes are on the crystal's structure and ground state.", "The crystal lies 14 meV per atom above another structure of this formula, one from our own calculations in space group P-3m1."]}, "run_times": {"this_property": ["r²SCAN+rVV10 single point with electric field gradients (5 atoms, 392 k-points): 13 s on 4 vCPUs (Intel Xeon).", "r²SCAN+rVV10 single point (5 atoms, 392 k-points): 12 s on 4 vCPUs (Intel Xeon).", "Together these used 1.7 vCPU-minutes."]}}